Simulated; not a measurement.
{"formula": "Hf6MoIr5", "space_group": "Cmmm", "property": "plasma frequency and Fermi velocity", "method": {"name": "r²SCAN", "program": "The DFT code and BoltzTraP2 26.3.1", "known_error": "In our tests on 28 metals, its plasma frequencies missed the measured ones by 13% in the median and were mostly too high, most of all in the magnets Fe and FeSn, at 1.7 and 2.6 times the measured."}, "notes": ["BoltzTraP2 interpolated the bands from 3210 irreducible k-points. The sums over the Fermi surface are at 300 K, without spin–orbit coupling. The plasma frequency is Drude's, unscreened. All electrons are taken to have one mean free path λ, which isn't calculated. Correlations that make electrons heavier are left out."], "values": {"plasma_frequency_eV": 4.96, "rms_fermi_velocity_1e5_m_per_s": 5.65, "resistivity_times_mean_free_path_1e-16_ohm_m2": 11.7, "lowest_plasma_frequency_eV": 4.63, "highest_plasma_frequency_eV": 5.55, "resistivity_times_mean_free_path_along_best_axis_1e-16_ohm_m2": 9.58, "resistivity_times_mean_free_path_along_worst_axis_1e-16_ohm_m2": 13.2}, "structure": {"cell": {"a": 4.57, "b": 13.717, "c": 6.666}, "sites": [["Hf", "4k", 0, 0, 0.2495], ["Hf", "8n", 0, 0.3334, 0.2506], ["Mo", "2b", 0.5, 0, 0], ["Ir", "2c", 0.5, 0, 0.5], ["Ir", "4i", 0, 0.1681, 0], ["Ir", "4j", 0, 0.1676, 0.5]], "relaxed_in": "r²SCAN", "starting_structure": "a calculated one from the Alexandria database"}, "ground_state": {"method": "r²SCAN", "program": "dft", "energy_above_hull_meV_per_atom": 35, "magnetic_order": "none"}, "notes_on_the_results": {"notes": ["The plasma frequency is 5.55 eV along c, 4.64 along a and 4.63 along b, with a root mean square of 4.96. On their own k-mesh, these sums have 0.51 states per eV and atom at the Fermi level.", "The resistivity times λ is 9.58 × 10⁻¹⁶ Ω m² along c, 13.1 along a and 13.2 along b, with a harmonic mean of 11.7."]}, "run_times": {"this_property": ["r²SCAN single point with band energies, 13 runs (12 atoms, 192 k-points): from 9 s (bands at 72 k-points) to 2.3 min (bands at 802 k-points) on 16 vCPUs, summing to 13 min.", "BoltzTraP2, band interpolation and Boltzmann transport, 4 runs (12 atoms, 8 bands): from 4 s (72 irreducible k-points) to 10 s (1,134 irreducible k-points) on 4 vCPUs (AMD EPYC), summing to 24 s.", "BoltzTraP2, band interpolation and Boltzmann transport (12 atoms, 8 bands, 3,210 irreducible k-points): 43 s on 32 vCPUs (Intel Xeon).", "Together these used 3.8 vCPU-hours."]}}